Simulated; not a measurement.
{"material": "Fd-3m Ti₂C(111) on P2₁/m Pt₆Si₅(001)", "family": "joints between two conductors", "design": {"substrate": "Pt6Si5", "film": "Ti2C", "fit": 1}, "method": "One abrupt interface between two stoichiometric slabs in vacuum, at 0 K, with the film strained to the substrate. Each crystal was relaxed beforehand in r²SCAN+rVV10 in VASP. The learned potential PET-MAD ranked its faces and endings, and with D3 chose the arrangement, and but for a ferromagnet set the film's thinning and inner displacements and each slab's far face, which DFT holds as they are. r²SCAN+rVV10 in our DFT code (PAW, 480 eV, dipole correction) relaxed up to 6 Å on each side of the interface, and the same atoms of each slab alone, for up to three pairs of endings. The values are those of the pair with the highest work of separation less what its two cuts cost in the potential.", "check_against_measurements": {"summary": "The works were compared with published values for 30 pairs. The 6 pairs of solid elements, whose values rest on estimated surface energies, were 0.27 J/m² off (root mean square), but the 24 of a metal on a carbide, nitride or boride, mostly measured as liquid drops and then raised by 28% (the median by which the solid metals' calculated surface energies exceed their liquids' measured surface tensions), were 1.3 J/m² too high on average, and their differences hardly beat predicting none (1.15 against 1.26 J/m²). The work functions of 41 faces, nearly all of elements, were 0.31 eV off, and 0.11 eV too low on average. Works between other compounds, and the distance, are unchecked. About a fifth of the library was added after this comparison: most of its magnets, ordered alloys and semimetals, every crystal of over 24 atoms, and those with Pr, Nd or a noble gas.", "properties": {"work of separation": {"bar": "missed, with an error in a change of 1.18 J/m², against a bar of 0.45 and 1.44 for predicting no change", "least_change_taken_as_resolved": "1.45 J/m²"}, "contact potential": {"bar": "missed, with an error in a change of 0.41 eV, against a bar of 0.30 and 0.82 for predicting no change", "least_change_taken_as_resolved": "0.45 eV"}}}, "known_limit": "Where a line on other endings gives only their values, their warnings weren't printed. Such an ending may have a field, charge in its bands, next to no gap or rearranged atoms, as about half of those in a test of junctions did.", "warnings": ["Nothing tests whether the two crystals would react, or whether this interface could be grown. Other faces, endings or oxygen contents can give very different values."], "caution": "Some of these results are doubtful; see the notes after them.", "substrate": {"formula": "Pt6Si5", "space_group": "P2_1/m", "lattice_lengths_A": [6.174, 3.518, 15.455], "face": "(001)", "cells_in_the_ending": 1, "outer_planes_before_relaxing": "Si, PtSi at 0.8 Å, Pt₂ at 2.5 Å", "bare_work_function_eV": 5.04}, "film": {"formula": "Ti2C", "space_group": "Fd-3m", "lattice_lengths_A": [8.612, 8.612, 8.612], "face": "(111)", "cells_in_the_ending": 1, "outer_planes_before_relaxing": "Ti₄, C₃ at 1.2 Å, Ti₄ at 2.4 Å", "bare_work_function_eV": 4.76}, "fit": "2 cells of Ti₂C(111) on 3 of Pt₆Si₅(001), with [10-1] along [100], in 65.2 Å² and 138 atoms; the film is strained by +1.4% and +0.1% in the plane and −0.2% along its normal", "values": {"work_of_separation_J_per_m2": 4.9, "shortest_distance_across_A": 2.46, "contact_potential_eV": -0.28}, "standard_errors": {"work_of_separation_J_per_m2": 0.1, "contact_potential_eV": 0.08, "shortest_distance_across_A": 0.04}, "definitions": {"work_of_separation_J_per_m2": "The energy to part the interface into two relaxed slabs, with the film still strained.", "shortest_distance_across_A": "The shortest distance between an atom of the substrate and one of the film.", "contact_potential_eV": "The film's work function less the substrate's, on the bare faces that join.", "standard_errors": "Rough allowances for tied endings, a field in a slab or charge in r²SCAN's bands. They aren't statistical, and leave out the method's own error."}, "search": ["the learned potential PET-MAD, with D3's dispersion, relaxed 48 placings of 6 pairs of endings, and has a work of separation of 5.08 J/m² for this one", "Pt₆Si₅ ends, before relaxing and in one cell of its face, in Si, PtSi at 0.8 Å, Pt₂ at 2.5 Å", "Ti₂C ends, before relaxing and in one cell of its face, in Ti₄, C₃ at 1.2 Å, Ti₄ at 2.4 Å"], "other_endings": ["in the same DFT with Pt₆Si₅ ending in PtSi, Pt at 0.4 Å, Pt at 2.0 Å, PtSi at 2.3 Å, which ranks 0.00 J/m² behind: contact potential −0.45 eV and work of separation 4.91 J/m²", "in the same DFT with Pt₆Si₅ ending in Pt, PtSi at 0.4 Å, Si at 1.7 Å, PtSi at 2.6 Å, which ranks 0.05 J/m² behind: contact potential −0.44 eV and work of separation 4.70 J/m²", "another pair of endings ties with the first, in this ranking or in the potential's alone, so its values could have come first"], "bonding": "shortest distance across 2.46 Å (Ti–Si, the film's atom first); contacts within 1.17 times their covalent radii and 0.7 Å of both atoms' shortest: Ti–Si 26.1 per nm² at 2.46–3.07 Å, Ti–Pt 13.8 per nm² at 2.50–3.18 Å", "structure": {"cell_A": [[0.0, 6.174, 0.0], [-10.554, 0.0, 0.0], [0.0, 0.0, 43.2]], "symbols": "Pt Si Pt Pt Si Pt Si Pt Si Pt Pt Si Si Pt Pt Si Si Pt Pt Si Pt Si Pt Si Pt Pt Si Pt Si Pt Si Pt Pt Si Si Pt Pt Si Si Pt Pt Si Pt Si Pt Si Pt Pt Si Pt Si Pt Si Pt Pt Si Si Pt Pt Si Si Pt Pt Si Pt Si C Ti Ti Ti Ti C C C Ti Ti Ti Ti C Ti Ti Ti Ti C C C Ti Ti Ti Ti C Ti Ti Ti Ti C C C Ti Ti Ti Ti C Ti Ti Ti Ti C C C Ti Ti Ti Ti C Ti Ti Ti Ti C C C Ti Ti Ti Ti C Ti Ti Ti Ti C C C Ti Ti Ti Ti", "substrate_atoms": 66, "positions_from_the_learned_potential_A": [[-4.39, 2.64, 7.14], [-6.15, 4.18, 7.13], [-6.15, 0.32, 7.56], [-4.4, 4.78, 9.09], [-4.39, 0.95, 9.14], [-6.15, 2.51, 9.43], [-6.16, 4.45, 10.79], [-4.4, 6.0, 11.6], [-6.16, 1.69, 11.63], [-6.16, 4.27, 13.19], [-4.4, 1.94, 13.26], [-4.4, 5.73, 14.09], [-6.16, 2.62, 14.95], [-6.16, 4.94, 15.96], [-4.41, 1.21, 15.93], [-4.4, 3.57, 16.98], [-6.1, 0.36, 17.86], [-6.14, 4.21, 18.77], [-4.35, 1.86, 18.58], [-4.44, 4.63, 20.62], [-5.93, 0.37, 20.4], [-4.28, 2.15, 20.92], [-0.87, 2.64, 7.14], [-2.63, 4.18, 7.13], [-2.63, 0.32, 7.56], [-0.88, 4.78, 9.09], [-0.87, 0.95, 9.14], [-2.63, 2.51, 9.43], [-2.64, 4.45, 10.79], [-0.88, 6.0, 11.6], [-2.64, 1.69, 11.63], [-2.64, 4.27, 13.19], [-0.88, 1.94, 13.26], [-0.88, 5.73, 14.09], [-2.64, 2.62, 14.95], [-2.65, 4.94, 15.95], [-0.89, 1.23, 15.96], [-0.9, 3.56, 16.95], [-2.64, 0.34, 17.85], [-2.65, 4.21, 18.75], [-0.89, 1.81, 18.65], [-0.99, 3.58, 20.42], [-2.76, 0.29, 20.46], [-0.45, 0.94, 20.82], [-7.91, 2.64, 7.14], [-9.67, 4.18, 7.13], [-9.67, 0.32, 7.56], [-7.92, 4.78, 9.09], [-7.91, 0.95, 9.14], [-9.67, 2.51, 9.43], [-9.67, 4.45, 10.79], [-7.92, 6.0, 11.6], [-9.67, 1.69, 11.63], [-9.67, 4.27, 13.19], [-7.92, 1.94, 13.26], [-7.92, 5.73, 14.09], [-9.67, 2.62, 14.95], [-9.68, 4.96, 15.85], [-7.92, 1.24, 15.95], [-7.9, 3.57, 16.95], [-9.66, 0.35, 17.92], [-9.68, 4.19, 18.43], [-7.87, 1.81, 18.65], [-7.8, 3.49, 20.48], [-9.64, 5.04, 20.92], [-8.24, 0.85, 20.81], [-10.5, 2.0, 36.07], [-0.78, 3.43, 35.0], [-0.78, 0.58, 35.0], [-8.87, 2.0, 34.99], [-3.49, 2.01, 34.88], [-9.64, 0.46, 33.77], [-9.64, 3.54, 33.77], [-1.72, 2.0, 33.77], [-10.51, 2.0, 32.58], [-2.64, 0.54, 32.58], [-2.64, 3.47, 32.57], [-10.45, 5.09, 32.59], [-3.49, 2.0, 31.33], [-9.62, 0.38, 30.07], [-9.61, 3.64, 30.08], [-1.82, 2.0, 30.07], [-1.75, 5.09, 30.02], [-2.62, 0.46, 28.87], [-2.62, 3.55, 28.86], [-10.54, 5.09, 28.86], [-3.49, 2.0, 27.71], [-0.9, 3.63, 27.66], [-0.91, 0.37, 27.65], [-3.42, 5.09, 27.66], [-1.75, 5.08, 26.4], [-2.61, 0.35, 25.14], [-2.57, 3.6, 25.16], [-0.09, 5.02, 25.14], [-0.04, 1.96, 25.11], [-0.88, 3.49, 23.91], [-0.91, 0.41, 23.97], [-3.5, 5.06, 23.97], [-1.73, 5.05, 22.73], [-9.65, 0.4, 22.98], [-9.76, 3.26, 22.71], [-1.8, 1.95, 22.76], [-5.23, 5.08, 36.07], [-6.05, 0.34, 35.0], [-6.05, 3.66, 35.0], [-3.59, 5.09, 34.99], [-8.77, 5.09, 34.88], [-4.36, 3.55, 33.77], [-4.36, 0.45, 33.77], [-6.99, 5.09, 33.77], [-5.24, 5.09, 32.58], [-7.92, 3.63, 32.58], [-7.92, 0.38, 32.57], [-5.17, 2.0, 32.59], [-8.77, 5.09, 31.33], [-4.34, 3.46, 30.07], [-4.33, 0.55, 30.08], [-7.1, 5.09, 30.07], [-7.03, 2.0, 30.02], [-7.9, 3.55, 28.87], [-7.9, 0.46, 28.86], [-5.26, 2.0, 28.86], [-8.77, 5.09, 27.71], [-6.17, 0.54, 27.66], [-6.19, 3.46, 27.65], [-8.7, 2.0, 27.66], [-7.03, 2.0, 26.4], [-7.89, 3.45, 25.11], [-7.84, 0.51, 25.16], [-5.37, 1.96, 25.14], [-5.31, 5.06, 25.09], [-6.16, 0.4, 23.91], [-6.19, 3.53, 23.92], [-8.78, 1.97, 23.99], [-7.0, 1.96, 22.77], [-4.38, 3.5, 22.95], [-4.42, 0.27, 22.75], [-6.98, 5.05, 22.63]], "relaxed_positions_A": [[-4.39, 2.64, 7.14], [-6.15, 4.18, 7.13], [-6.15, 0.32, 7.56], [-4.4, 4.78, 9.09], [-4.39, 0.95, 9.14], [-6.15, 2.51, 9.43], [-6.16, 4.45, 10.79], [-4.4, 6.0, 11.6], [-6.16, 1.69, 11.63], [-6.16, 4.27, 13.19], [-4.4, 1.94, 13.26], [-4.4, 5.73, 14.09], [-6.16, 2.62, 14.95], [-6.16, 4.94, 15.95], [-4.4, 1.2, 15.91], [-4.4, 3.57, 16.95], [-6.11, 0.37, 17.83], [-6.1, 4.24, 18.73], [-4.34, 1.85, 18.56], [-4.47, 4.63, 20.59], [-5.95, 0.41, 20.38], [-4.23, 2.15, 20.89], [-0.87, 2.64, 7.14], [-2.63, 4.18, 7.13], [-2.63, 0.32, 7.56], [-0.88, 4.78, 9.09], [-0.87, 0.95, 9.14], [-2.63, 2.51, 9.43], [-2.64, 4.45, 10.79], [-0.88, 6.0, 11.6], [-2.64, 1.69, 11.63], [-2.64, 4.27, 13.19], [-0.88, 1.94, 13.26], [-0.88, 5.73, 14.09], [-2.64, 2.62, 14.95], [-2.63, 4.95, 15.94], [-0.89, 1.23, 15.95], [-0.9, 3.56, 16.97], [-2.62, 0.35, 17.84], [-2.67, 4.23, 18.7], [-0.88, 1.8, 18.65], [-1.05, 3.63, 20.42], [-2.74, 0.26, 20.45], [-0.46, 0.97, 20.85], [-7.91, 2.64, 7.14], [-9.67, 4.18, 7.13], [-9.67, 0.32, 7.56], [-7.92, 4.78, 9.09], [-7.91, 0.95, 9.14], [-9.67, 2.51, 9.43], [-9.67, 4.45, 10.79], [-7.92, 6.0, 11.6], [-9.67, 1.69, 11.63], [-9.67, 4.27, 13.19], [-7.92, 1.94, 13.26], [-7.92, 5.73, 14.09], [-9.67, 2.62, 14.95], [-9.68, 4.96, 15.86], [-7.91, 1.23, 15.95], [-7.88, 3.55, 16.95], [-9.66, 0.34, 17.93], [-9.64, 4.16, 18.43], [-7.87, 1.8, 18.65], [-7.8, 3.56, 20.41], [-9.67, 5.05, 20.92], [-8.24, 0.84, 20.83], [-10.49, 2.02, 36.11], [-0.77, 3.45, 35.04], [-0.77, 0.6, 35.04], [-8.86, 2.03, 35.03], [-3.48, 2.03, 34.92], [-9.63, 0.49, 33.81], [-9.63, 3.57, 33.81], [-1.71, 2.03, 33.81], [-10.5, 2.03, 32.62], [-2.63, 0.57, 32.62], [-2.63, 3.49, 32.61], [-10.44, 5.11, 32.63], [-3.48, 2.03, 31.37], [-9.61, 0.4, 30.11], [-9.6, 3.66, 30.12], [-1.81, 2.02, 30.11], [-1.74, 5.11, 30.06], [-2.61, 0.48, 28.91], [-2.61, 3.57, 28.9], [-10.53, 5.11, 28.9], [-3.48, 2.03, 27.75], [-0.89, 3.65, 27.7], [-0.9, 0.4, 27.69], [-3.41, 5.12, 27.7], [-1.74, 5.11, 26.43], [-2.61, 0.36, 25.15], [-2.57, 3.63, 25.18], [-0.09, 5.07, 25.15], [-0.04, 1.99, 25.12], [-0.87, 3.52, 23.95], [-0.91, 0.44, 23.97], [-3.5, 5.08, 23.97], [-1.73, 5.08, 22.74], [-9.66, 0.46, 22.94], [-9.77, 3.32, 22.71], [-1.8, 1.98, 22.77], [-5.22, 5.11, 36.11], [-6.04, 0.36, 35.04], [-6.04, 3.69, 35.04], [-3.58, 5.11, 35.03], [-8.76, 5.12, 34.92], [-4.35, 3.57, 33.81], [-4.35, 0.48, 33.81], [-6.98, 5.11, 33.81], [-5.22, 5.11, 32.62], [-7.91, 3.65, 32.62], [-7.91, 0.41, 32.61], [-5.16, 2.03, 32.63], [-8.76, 5.12, 31.37], [-4.33, 3.49, 30.11], [-4.32, 0.57, 30.12], [-7.09, 5.11, 30.11], [-7.02, 2.03, 30.06], [-7.89, 3.57, 28.91], [-7.89, 0.48, 28.9], [-5.25, 2.03, 28.9], [-8.76, 5.11, 27.75], [-6.16, 0.57, 27.7], [-6.17, 3.48, 27.69], [-8.69, 2.03, 27.7], [-7.02, 2.03, 26.42], [-7.86, 3.48, 25.14], [-7.84, 0.55, 25.17], [-5.36, 1.99, 25.13], [-5.3, 5.08, 25.08], [-6.15, 0.43, 23.93], [-6.18, 3.55, 23.91], [-8.79, 2.01, 24.01], [-7.02, 1.99, 22.78], [-4.37, 3.53, 22.92], [-4.43, 0.28, 22.71], [-6.97, 5.08, 22.63]], "largest_force_eV_per_A": 0.016}, "notes_on_the_results": {"warnings": ["The interface has rearranged, moving an atom of Pt in Pt₆Si₅ by 1.5 Å. The work includes that, and another search could end elsewhere."]}, "run_times": ["structure search with the learned potential PET-MAD and D3 (138 atoms): 309 s on 16 vCPUs (AMD EPYC).", "r²SCAN+rVV10 relaxation of a slab in our DFT code, 7 runs (66 to 138 atoms): 130 to 376 s each on 16 vCPUs (AMD EPYC, Intel Xeon).", "r²SCAN+rVV10 single point of a slab in our DFT code, 7 runs (66 to 138 atoms): 46 to 662 s each on 16 vCPUs (AMD EPYC, Intel Xeon)."]}